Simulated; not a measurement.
{"formula": "SrRhF6", "space_group": "P-1", "property": "electric field gradients and quadrupole couplings", "method": {"name": "r²SCAN", "program": "dft", "known_error": "In our tests on 74 crystals, none a known magnet or with a U, 83 quadrupole couplings lay typically 10% from the measured ones, but small ones can be far off, and in four salts with nearly degenerate d orbitals Fe's Mössbauer splittings were mostly 1.6 to 3 times too large."}, "notes": ["The gradients are for atoms at rest. Vzz is the tensor's principal value of largest size. A coupling is the size of eQVzz/h, for the isotope's tabulated quadrupole moment Q (Stone, IAEA, INDC(NDS)-0833, 2021). A site's number counts its element's sites in the structure's order.", "The gradients are those of the magnetic state, whose order, uneven filling of the orbitals or slight distortion can give a site a gradient or an asymmetry that the structure's symmetry forbids. Where it makes a site's atoms differ, the largest is given. An NQR line leaves out the hyperfine field of that order, which would split it.", "The remaining notes are on the crystal's structure and ground state.", "r²SCAN can choose the wrong magnetic order, or give one to a crystal that really has none."], "caution": "The crystal's structure or ground state is in some doubt; see the notes after the results.", "values": {"sites": {"Sr": {"Vzz_1e21_V_per_m2": -2.9, "asymmetry": 0.5, "Vzz_axis": "at 25° to its shortest bond (to F)", "isotope": "87Sr", "quadrupole_coupling_size_MHz": 21.4, "highest_NQR_line_MHz": 3.49}, "Rh": {"Vzz_1e21_V_per_m2": -23.4, "asymmetry": 0.05}, "F1": {"Vzz_1e21_V_per_m2": 15.8, "asymmetry": 0.47}, "F2": {"Vzz_1e21_V_per_m2": 15.6, "asymmetry": 0.33}, "F3": {"Vzz_1e21_V_per_m2": 17.3, "asymmetry": 0.27}}}, "structure": {"cell": {"a": 4.606, "b": 4.765, "c": 4.798, "alpha": 97.97, "beta": 97.88, "gamma": 98.38}, "sites": [["Sr", "1a", 0, 0, 0], ["Rh", "1h", 0.5, 0.5, 0.5], ["F", "2i", 0.1606, 0.5636, 0.2594], ["F", "2i", 0.2593, 0.1648, 0.5657], ["F", "2i", 0.4377, 0.7481, 0.8381]], "relaxed_in": "r²SCAN", "starting_structure": "a calculated one from the Materials Project"}, "ground_state": {"method": "r²SCAN", "program": "dft", "energy_above_hull_meV_per_atom": 0, "magnetic_order": "ferromagnetic", "kind_of_order_is_decided_in_this_method": false}, "notes_on_the_results": {"notes": ["The remaining notes are on the crystal's structure and ground state.", "The crystal's relaxation began in space group R-3m with 8 atoms in the primitive cell, and didn't keep that symmetry.", "The magnetic order is undecided, since an order that lay near or below parallel spins in rougher runs has no final run on this structure.", "Without a U, the gap in r²SCAN of a compound with moments on an open d shell can be several times too narrow.", "The ground state leaves out spin–orbit coupling, which is strong on Rh, and can change or remove the moments, and with them the order and any gap."]}, "run_times": {"this_property": ["r²SCAN single point with electric field gradients (32 atoms, 128 k-points, spin-polarised): 4.3 min on 16 vCPUs (Intel Xeon)."]}}